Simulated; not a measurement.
{"formula": "Mg2Co3P", "space_group": "P6_3/mmc", "property": "electric field gradients and quadrupole couplings", "method": {"name": "r²SCAN", "program": "dft", "known_error": "In our tests on 74 crystals, none a known magnet or with a U, 83 quadrupole couplings lay typically 10% from the measured ones, but small ones can be far off, and in four salts with nearly degenerate d orbitals Fe's Mössbauer splittings were mostly 1.6 to 3 times too large."}, "notes": ["The gradients are for atoms at rest. Vzz is the tensor's principal value of largest size. A coupling is the size of eQVzz/h, for the isotope's tabulated quadrupole moment Q (Stone, IAEA, INDC(NDS)-0833, 2021).", "The gradients are those of the magnetic state, whose order, uneven filling of the orbitals or slight distortion can give a site a gradient or an asymmetry that the structure's symmetry forbids. Where it makes a site's atoms differ, the largest is given. An NQR line leaves out the hyperfine field of that order, which would split it.", "The remaining notes are on the crystal's structure and ground state.", "r²SCAN puts the magnetic metals Cr, Fe and Co too low in energy beside many of their compounds, so one that has been made can seem unstable, most of all where that element is among its competing phases.", "r²SCAN can give a metal moments that are too large, or that the real one lacks, and can choose the wrong order."], "caution": "Some of these results are doubtful; see the notes after them.", "structure": {"cell": {"a": 4.876, "c": 7.546}, "sites": [["Mg", "4f", "1/3", "2/3", 0.0647], ["Co", "6h", 0.8292, 0.6584, 0.25], ["P", "2a", 0, 0, 0]], "relaxed_in": "r²SCAN", "starting_structure": "a calculated one from the Open Quantum Materials Database"}, "values": {"sites": {"Mg": {"Vzz_1e21_V_per_m2": -1.64, "asymmetry": 0.0, "isotope": "25Mg", "quadrupole_coupling_size_MHz": 7.9, "highest_NQR_line_MHz": 2.37}, "Co": {"Vzz_1e21_V_per_m2": 2.15, "asymmetry": 0.55, "Vzz_axis": "at right angles to c", "isotope": "59Co", "quadrupole_coupling_size_MHz": 21.9, "highest_NQR_line_MHz": 4.54}, "P": {"Vzz_1e21_V_per_m2": -2.73, "asymmetry": 0.0}}}, "ground_state": {"method": "r²SCAN", "program": "dft", "energy_above_hull_meV_per_atom": 71, "magnetic_order": "antiferromagnetic"}, "notes_on_the_results": {"notes": ["By Löwdin's projections, Co's d orbitals hold 7.92 electrons, and dxy + dx²−y² − (dxz + dyz)/2 − dz² is +0.30, with z along the axis of Vzz. These counts move charge from anions to cations, so they compare only between sites with like neighbours, and to about 0.03 electron. A positive imbalance makes Vzz more positive, but uneven p orbitals, which aren't counted, often outweigh it.", "At Mg and P, a coarser mesh of k-points may change the gradient by up to a quarter, or by 0.04 × 10²¹ V/m² where it is small."]}, "run_times": {"this_property": ["r²SCAN single point with electric field gradients, 2 runs (12 atoms, spin-polarised): 22 s (700 k-points) and 46 s (1,521 k-points) on 16 vCPUs (AMD EPYC).", "r²SCAN single point (12 atoms, 700 k-points, spin-polarised): 29 s on 16 vCPUs (AMD EPYC).", "Together these used 26 vCPU-minutes."]}}